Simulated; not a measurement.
{"formula": "C8H10K4O13", "space_group": "C2", "property": "large polarons", "method": {"name": "r²SCAN+rVV10, by Fröhlich's model and Feynman's solution of it, from the band masses, the Born charges and the vibrations at Γ, with the response to a field in r²SCAN", "program": "dft", "known_error": "In our tests on six simple semiconductors and halides, the electrons' coupling lay within 20% of the value that follows from measurements in five (listed by Devreese, arXiv:cond-mat/0004497) and was half of it in CuCl (whose measured phonon we took from memory), and holes, edges of d or f bands and compounds of Pb, Bi or Po weren't tested."}, "notes": ["Masses are in electron masses, at the polar phonons' energy from each band edge, and α is the Fröhlich coupling. The model leaves out short-range forces, which can trap a carrier whatever its α.", "Here k is in the reciprocal vectors of the cell that is given.", "The remaining notes are on the crystal's structure and ground state.", "The gap in r²SCAN+rVV10 is typically 20 to 30% too narrow, by our tests."], "caution": "Some of these results are doubtful; see the notes after them.", "structure": {"cell": {"a": 15.364, "b": 4.975, "c": 12.489, "beta": 127.84}, "sites": [["K", "4c", 0.1203, 0, 0.3873], ["K", "4c", 0.16, 0.4742, 0.1581], ["H", "4c", 0.0266, 0.9735, 0.9642], ["H", "4c", 0.0163, 0.4726, 0.599], ["H", "4c", 0.1123, 0.9523, 0.6303], ["H", "4c", 0.1424, 0.2594, 0.8114], ["H", "4c", 0.2048, 0.947, 0.0246], ["C", "4c", 0.0582, 0.5706, 0.8336], ["C", "4c", 0.0948, 0.5778, 0.669], ["C", "4c", 0.1417, 0.4799, 0.8114], ["C", "4c", 0.1687, 0.5019, 0.6299], ["O", "2a", 0, 0.0955, 0], ["O", "4c", 0.0379, 0.4811, 0.2478], ["O", "4c", 0.0762, 0.8583, 0.6625], ["O", "4c", 0.0896, 0.7352, 0.9283], ["O", "4c", 0.1816, 0.2556, 0.6205], ["O", "4c", 0.2108, 0.6902, 0.6089], ["O", "4c", 0.2485, 0.5857, 0.9072]], "relaxed_in": "r²SCAN+rVV10", "starting_structure": "a measured one from the Crystallography Open Database"}, "values": {"electron_frohlich_coupling": null, "electron_polaron_binding_meV": null, "electron_polaron_mass_m_e": null, "hole_frohlich_coupling": null, "hole_polaron_binding_meV": null, "hole_polaron_mass_m_e": null, "mean_longitudinal_polar_phonon_meV": null}, "ground_state": {"method": "r²SCAN+rVV10", "program": "dft", "energy_above_hull_meV_per_atom": 124, "magnetic_order": "none"}, "notes_on_the_results": {"notes": ["A polar vibration is so soft that the coupling depends on small errors in the forces. The lowest polar one lies at 30 cm⁻¹, and its kinetic energy is 60% O, 20% K and 16% C. Adding (2.5 meV)² to the square of each vibration's energy changes the coupling by more than our limit of 8%.", "ε∞ is 2.36 and ε₀ is too large to be sure of, and 1/ε∞ − 1/ε₀, as a mean over directions, is 0.245. The longitudinal polar modes that screen most lie between 10 and 175 meV. One mean stands for them only roughly. Of all this, only ε∞ counts as a value.", "Electrons, at the zone-boundary point k = (0, 0, 0.5): the conductivity mass is 5.2, and α uses ⟨√m⟩² = 5.9. Summed over the polar modes, α is 14.52, and with a mean phonon of 31 meV the length √(ħ/2mω) is 4.6 Å. The polaron is bound by 784 meV, and its mass is 7500. With the band's anisotropy, the coupling is taken to add to the polaron's mass as α = 17.13 would in a round band. By direction and band, the masses run from about 2.6 to 10 or more, so one mass stands for them only roughly. The polaron's binding and mass are unsure, since so strongly coupled a carrier may well trap itself and hop, which a large polaron's model doesn't describe. None of these numbers for the electrons counts as a value, since they rest on that soft vibration.", "Holes, at the zone-boundary point k = (1, 0, −0.5): the conductivity mass is 6.2, and α uses ⟨√m⟩² = 6.6. Summed over the polar modes, α is 15.16, and with a mean phonon of 31 meV the length √(ħ/2mω) is 4.3 Å. The polaron is bound by 844 meV, and its mass is 7800. The polaron's binding and mass are unsure, since so strongly coupled a carrier may well trap itself and hop, which a large polaron's model doesn't describe. None of these numbers for the holes counts as a value, since they rest on that soft vibration.", "The lowest vibration at Γ, at 30 cm⁻¹, is too near zero to tell whether the crystal would distort."]}, "run_times": {"this_property": ["r²SCAN+rVV10 finite-difference Γ-point phonons with their ground state (35 atoms, 30 k-points): 4.8 min on 16 vCPUs (AMD EPYC).", "r²SCAN DFPT permittivity and Born charges with their ground state (35 atoms, 30 k-points, further k-points of its own for the field's response): 11 s on 16 vCPUs (AMD EPYC).", "r²SCAN+rVV10 single point with band energies, 2 runs (35 atoms, 30 k-points, bands at 105 k-points): 19 to 27 s each on 16 vCPUs (AMD EPYC).", "Together these used 92 vCPU-minutes."]}}